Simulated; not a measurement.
{"formula": "PdZrTe3", "space_group": "P2_1/m", "property": "band gap", "method": {"name": "HSE06, without phonons or spin–orbit coupling", "program": "dft", "known_error": "In our tests HSE06 closed several narrow gaps, of up to 0.3 eV, and an optical one of 0.75 eV. A zero can also be false where the real crystal has a lower symmetry."}, "notes": ["The calculation keeps the crystal's symmetry, so it could miss a gap that needs orbitals or charges to order, or atoms to pair."], "values": {"band_gap_eV": 0.0, "band_gap_with_spin_orbit_eV": null}, "structure": {"cell": {"a": 6.364, "b": 3.946, "c": 10.952, "beta": 94.31}, "sites": [["Pd", "2e", 0.0068, 0.25, 0.0913], ["Zr", "2e", 0.9679, 0.25, 0.6943], ["Te", "2e", 0.2696, 0.25, 0.9028], ["Te", "2e", 0.3395, 0.25, 0.2589], ["Te", "2e", 0.7808, 0.25, 0.4316]], "relaxed_in": "r²SCAN+rVV10", "starting_structure": "a calculated one from the Alexandria database"}, "ground_state": {"method": "r²SCAN+rVV10", "program": "dft", "energy_above_hull_meV_per_atom": 87, "band_gap_eV": 0.0, "band_gap_with_spin_orbit_eV": 0.0, "magnetic_order": "none"}, "notes_on_the_results": {"notes": ["HSE06 with spin–orbit coupling wasn't run, since so plain a metal would have no gap with it either."]}, "run_times": {"this_property": ["HSE06 single point with band energies (10 atoms, 70 k-points, bands at 13 k-points): 92 s on 16 vCPUs (Intel Xeon).", "HSE06 single point (10 atoms, 70 k-points): 34 s on 16 vCPUs (Intel Xeon).", "Together these used 34 vCPU-minutes."]}}